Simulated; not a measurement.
{"material": "Hf0.5Zr0.5O2 with Mg on 3.12% of the cation sites and compensating vacancies on 1.56% of the O sites, as a (111) film at +2% biaxial strain", "series": ["Hf0.5Zr0.5O2 with 1 X on cation sites and 1 anion vacancy, in a cell of 32 formula units, as a (111) film at +2% strain: the element X changes", "Hf0.5Zr0.5O2 with 1 Mg on cation sites and 1 anion vacancy, in a cell of 32 formula units, as a (111) film: the strain changes", "Fluorite oxides with 1 Mg on cation sites and 1 anion vacancy, in a cell of 32 formula units, as a (111) film at +2% strain: the host changes", "Hf0.5Zr0.5O2 with n Mg on cation sites and n anion vacancies, in a cell of 32 formula units, as a (111) film at +2% strain: the number n changes"], "method": "Plane-wave PAW DFT in our DFT code, with static nuclei, in a neutral periodic cell of 32 formula units, Zr16Hf15MgO63. Structures were searched with the learned potential PET-MAD, which also proposed the steps, and relaxed on r²SCAN+rVV10's forces at the k-point (¼, ¼, ¼). Values in r²SCAN, PBEsol and LDA are each relaxed again in that functional, on its own lattice, and HSE06's are single points on the r²SCAN+rVV10 structures. Energies, gaps and charges are taken on four k-points that include Γ, after a search for lower electronic states, which also tries spin in the main method, and in the others if the gap is narrow. A gap is between the last filled and the first empty level there, a defect's included. The smooth cutoff is centred at 570 eV, or 510 eV in HSE06. The film is a bulk cell with no surfaces, whose plane is held at this strain from the same composition's stress-free polar phase (positive is tensile). It can stretch and shear out of that plane. The polar phase's long axis is a, its polar and spacer layers alternate along b, and its polar axis is c. Space groups are those of the pure oxides. The starting state was tested for a plateau by relaxing its atoms further, towards 0.001 eV/Å, and then its cell if they moved, and any fall of over 0.5 meV per formula unit was kept. The reversed states and any minimum on a route weren't tested so. The cations are in one fixed quasi-random arrangement. Coordinations are Hoppe's effective ones, with their weighted bond lengths. The dopants' and vacancies' sites aren't searched again in the reversed state, so it can differ in energy. Uniform reversal is a climbing elastic band on which the rows of anions along c are held in step, as is the ions' net shift along a and b. The atoms are otherwise free. A barrier is its top over the starting state. That top wasn't tested for a second unstable direction, so a lower way may lie beside it. The polarisation is half the charge that a reversal moves along c, by Berry phases. Those phases, and the images' and the reversed state's energies, are at (¼, ¼, ¼). The steepest slope is the field along c at which the band's own path would run downhill throughout. Nothing is relaxed in a field, so it only estimates the intrinsic coercive field. Real films switch by nuclei and moving walls, at lower fields. The free path holds no atoms, and its barrier depends on the cell's size. It was searched with PET-MAD, on which its way between the saddles rests. The other methods have only the saddle that is highest in the main one.", "known_errors": ["The checks against measurements give mean differences, for r²SCAN+rVV10 unless another method is named. Our marks were set beforehand. A value's is in brackets, and changes between compositions or stresses have to be within 50% of their size, with 80% going the right way.", "The polarisation by the tetragonal route, against spontaneous ones inferred from Y-doped HfO2 films: 12% off on 3 values (mark 20%). This met our marks.", "That polarisation, against √3 times the remanent one of (111) HfO2 films with Ce, Y or Zr: 2.1 times as large on 5 values (mark 20%); the changes are 46% off; 2 of 2 go the right way. This missed our marks. A remanent value counts only the part of a film that is polar and switches.", "The steepest slope of a uniform reversal's energy against its polarisation, on the route where it's least, against the coercive fields along c of (111) HfO2 films with Ce, Y or Zr: 7.7 times as large on 5 values (mark 50%). This missed our marks. Films switch by nuclei and moving walls.", "Barriers have no measured values. Other dopants weren't checked, nor the effects of vacancies or strain.", "VASP's r²SCAN+rVV10 differs by 4% on 22 barriers (of 74 meV per formula unit on average).", "In undoped crystals, on 24 barriers (of 106 meV per formula unit on average), the differences from the RPA are 5% for r²SCAN+rVV10, 7% for r²SCAN, 5% for PBEsol, 9% for LDA and 12% for HSE06.", "The free path is searched twice, the second time harder, and the lower sound one is kept. ", "Our DFT code warns that the Berry phases' mesh is coarse, but 2×2×4 k-points changed 15 polarisations by 0.3% at most.", "Another quasi-random arrangement of the dopants changed 48 uniform barriers by 11% on average, and 37 meV per formula unit at most."], "doubts": ["Some of these results are doubtful; see the notes after them."], "starting_state": {"r²SCAN+rVV10": {"a_b_c_A": [5.29, 5.084, 5.102], "angles_deg": [91.5, 91.4, 91.2], "volume_per_cation_site_A3": 34.28, "by_element": {"Mg": {"coordination": 5.3, "bond_A": 2.119, "bader_charge_e": 1.77}, "Hf": {"coordination": 6.6, "bond_A": 2.138, "bader_charge_e": 2.73}, "Zr": {"coordination": 6.5, "bond_A": 2.151, "bader_charge_e": 2.69}, "O": {"coordination": 3.4, "bond_A": 2.144, "bader_charge_e": -1.36}}, "mean_anion_shifts_from_fluorite_A": {"tetragonal_along_a": 0.353, "polar_along_c": 0.25, "antipolar_along_c": 0.251}, "mean_stress_in_the_plane_GPa": 6.7}, "gap_eV": {"r²SCAN+rVV10": 4.09, "HSE06": 5.24}}, "uniform_reversal": {"by the tetragonal structure": {"motion": "The threefold oxygens go back through their fluorite sites, and the same layers end polar.", "barrier_meV_per_formula_unit": {"r²SCAN+rVV10": 33.7, "r²SCAN": 33.7, "PBEsol": 32.2, "LDA": 29.1, "HSE06": 34.3}, "polarisation_uC_per_cm2": {"r²SCAN+rVV10": 44.0, "r²SCAN": 41.7, "PBEsol": 44.8, "LDA": 47.1}, "steepest_slope_as_a_field_there_and_back_MV_per_cm": {"r²SCAN+rVV10": [9.5, 5.7], "r²SCAN": [9.1, 4.8], "PBEsol": [9.1, 5.5], "LDA": [9.6, 5.8]}, "reversed_state's_energy_meV_per_formula_unit": {"r²SCAN+rVV10": 5.7, "r²SCAN": 5.5, "PBEsol": 4.5, "LDA": 4.7}, "r²SCAN+rVV10": {"band": "It began as a straight one by the undistorted tetragonal structure, since a band by way of the relaxed tetragonal minimum was higher.", "polarisation_normal_to_the_film_uC_per_cm2": 25.0, "anions'_mean_travel_against_the_cations_A": 0.49, "effective_charge_of_an_anion_over_that_travel_e": -1.95, "images": {"charge_switched_uC_per_cm2": [0.0, 5.9, 12.0, 18.9, 27.3, 34.8, 42.6, 49.6, 58.6, 67.3, 74.9, 81.8, 88.0], "energy_meV_per_formula_unit": [0.0, 5.2, 17.1, 28.7, 33.5, 31.1, 26.2, 23.3, 25.2, 24.5, 17.9, 9.7, 5.7], "largest_force_left_eV_per_A": 0.04}}, "top": {"r²SCAN+rVV10": {"a_b_c_A": [5.243, 5.101, 5.091], "angles_deg": [91.4, 92.1, 91.6], "volume_per_cation_site_A3": 33.99, "by_element": {"Mg": {"coordination": 4.6, "bond_A": 2.076, "bader_charge_e": 1.77}, "Hf": {"coordination": 6.3, "bond_A": 2.127, "bader_charge_e": 2.73}, "Zr": {"coordination": 6.2, "bond_A": 2.142, "bader_charge_e": 2.69}, "O": {"coordination": 3.2, "bond_A": 2.133, "bader_charge_e": -1.36}}, "mean_anion_shifts_from_fluorite_A": {"tetragonal_along_a": 0.302, "polar_along_c": 0.09, "antipolar_along_c": 0.079}, "mean_stress_in_the_plane_GPa": 4.3}, "gap_eV": {"r²SCAN+rVV10": 4.45, "HSE06": 5.6}}}, "with the layers changing roles": {"motion": "The spacer layers turn polar as the polar ones turn into spacers. Halfway is the Pbcn structure, or the tetragonal one where the antipolar shift vanishes.", "barrier_meV_per_formula_unit": {"r²SCAN+rVV10": 68.6, "r²SCAN": 45.7, "PBEsol": 66.7, "HSE06": 35.3}, "HSE06_along_the_band": {"about": "The r²SCAN+rVV10 top is image 7, where the start is 0. HSE06 was run on each inner image whose r²SCAN+rVV10 energy over the start is positive and exceeds 80% of HSE06's at that top, and its highest counts as its top. Its own path wasn't relaxed.", "energy_by_image_meV_per_formula_unit": {"2": 18.0, "3": 29.6, "4": 32.2, "5": 28.5, "6": 24.8, "7": 30.3, "8": 35.2, "9": 35.3, "10": 25.9}}, "another_way": "In r²SCAN+rVV10 this band keeps an antipolar shift halfway, as the Pbcn structure does. A second band to the same state, begun by the tetragonal structure, has a barrier of 41.3 meV per formula unit. So this route's other values aren't for the lowest way to that state.", "polarisation_uC_per_cm2": {"r²SCAN+rVV10": 45.2, "r²SCAN": 42.5, "PBEsol": 45.7, "LDA": 48.2}, "steepest_slope_as_a_field_there_and_back_MV_per_cm": {"r²SCAN+rVV10": [13.3, 11.7], "r²SCAN": [10.5, 8.7], "PBEsol": [13.0, 11.8]}, "reversed_state's_energy_meV_per_formula_unit": {"r²SCAN+rVV10": 12.0, "r²SCAN": 11.2, "PBEsol": 12.4, "LDA": 14.6}, "no_field": "In LDA the band takes another way, or is too irregular for one.", "antipolar_shift_near_halfway_A": {"r²SCAN+rVV10": 0.31, "r²SCAN": 0.33, "PBEsol": 0.31, "LDA": 0.0}, "r²SCAN+rVV10": {"polarisation_normal_to_the_film_uC_per_cm2": 25.7, "anions'_mean_travel_against_the_cations_A": 0.502, "effective_charge_of_an_anion_over_that_travel_e": -1.95, "images": {"charge_switched_uC_per_cm2": [0.0, 7.6, 15.8, 23.9, 31.7, 39.0, 45.2, 51.7, 58.2, 65.5, 73.9, 82.4, 90.3], "energy_meV_per_formula_unit": [0.0, 9.3, 31.4, 51.7, 63.4, 67.3, 68.3, 68.7, 67.2, 58.4, 39.5, 20.0, 12.0], "largest_force_left_eV_per_A": 0.03}}, "top": {"r²SCAN+rVV10": {"a_b_c_A": [5.497, 5.04, 5.176], "angles_deg": [91.1, 88.3, 89.3], "volume_per_cation_site_A3": 35.83, "by_element": {"Mg": {"coordination": 4.9, "bond_A": 2.059, "bader_charge_e": 1.76}, "Hf": {"coordination": 5.7, "bond_A": 2.087, "bader_charge_e": 2.73}, "Zr": {"coordination": 5.7, "bond_A": 2.105, "bader_charge_e": 2.69}, "O": {"coordination": 2.9, "bond_A": 2.097, "bader_charge_e": -1.36}}, "mean_anion_shifts_from_fluorite_A": {"tetragonal_along_a": 0.468, "polar_along_c": -0.039, "antipolar_along_c": 0.292}, "mean_stress_in_the_plane_GPa": 3.1}, "gap_eV": {"r²SCAN+rVV10": 4.32, "HSE06": 5.5}}}, "across the cation planes": {"motion": "The threefold oxygens go on through a plane of cations, by the Pbcm structure. That moves charge the opposite way to the other two routes.", "barrier_meV_per_formula_unit": {"r²SCAN+rVV10": 155.1, "r²SCAN": 164.8, "PBEsol": 153.7, "LDA": 155.4, "HSE06": 179.2}, "polarisation_uC_per_cm2": {"r²SCAN+rVV10": 69.9, "r²SCAN": 71.6, "PBEsol": 69.5, "LDA": 69.0}, "steepest_slope_as_a_field_there_and_back_MV_per_cm": {"r²SCAN+rVV10": [17.0, 15.9], "r²SCAN": [17.5, 16.6], "PBEsol": [17.2, 16.4], "LDA": [18.6, 17.2]}, "reversed_state's_energy_meV_per_formula_unit": {"r²SCAN+rVV10": -1.5, "r²SCAN": -2.4, "PBEsol": -1.9, "LDA": -1.3}, "r²SCAN+rVV10": {"polarisation_normal_to_the_film_uC_per_cm2": 39.8, "anions'_mean_travel_against_the_cations_A": 0.756, "effective_charge_of_an_anion_over_that_travel_e": -2.01, "images": {"charge_switched_uC_per_cm2": [0.0, 8.6, 19.9, 33.5, 49.6, 67.5, 86.6, 104.1, 119.1, 130.9, 139.7], "energy_meV_per_formula_unit": [0.0, 9.6, 42.5, 91.6, 136.2, 154.6, 136.7, 93.0, 43.1, 8.9, -1.5], "largest_force_left_eV_per_A": 0.05}}, "top": {"r²SCAN+rVV10": {"a_b_c_A": [5.319, 5.033, 5.053], "angles_deg": [92.6, 91.6, 91.5], "volume_per_cation_site_A3": 33.76, "by_element": {"Mg": {"coordination": 5.0, "bond_A": 2.065, "bader_charge_e": 1.76}, "Hf": {"coordination": 6.2, "bond_A": 2.13, "bader_charge_e": 2.72}, "Zr": {"coordination": 5.9, "bond_A": 2.13, "bader_charge_e": 2.67}, "O": {"coordination": 3.1, "bond_A": 2.118, "bader_charge_e": -1.35}}, "mean_anion_shifts_from_fluorite_A": {"tetragonal_along_a": 0.338, "polar_along_c": 0.61, "antipolar_along_c": 0.611}, "mean_stress_in_the_plane_GPa": 7.4}, "gap_eV": {"r²SCAN+rVV10": 3.98, "HSE06": 5.04}}}}, "easiest_uniform_route": {"r²SCAN+rVV10": "by the tetragonal structure", "r²SCAN": "by the tetragonal structure", "PBEsol": "by the tetragonal structure", "HSE06": "by the tetragonal structure or with the layers changing roles (within 2 meV)", "note": "r²SCAN+rVV10 counts the second band with the layers changing roles. The other methods have only the first bands."}, "lowest_free_path_found": {"search": "PET-MAD relaxed 14 paths, towards 3 reversed states. The one that was kept, by its r²SCAN+rVV10 top, began as the route with the layers changing roles, taken as a moving front. It has 1 high summit in PET-MAD, of which r²SCAN+rVV10 refined 1. No path began from the second, lower band with the layers changing roles, which might have led to a lower one.", "barrier_meV_per_formula_unit": {"r²SCAN+rVV10": 21.9, "HSE06": 22.8}, "r²SCAN+rVV10": {"barrier_eV_per_cell": 0.7, "barrier_over_the_lowest_uniform_one": 0.65, "rows_of_oxygen_at_the_top": {"under a fifth of the way": 8, "on their way": 3, "over four fifths of the way": 5}}, "top": {"r²SCAN+rVV10": {"a_b_c_A": [5.222, 5.099, 5.089], "angles_deg": [91.4, 92.4, 91.9], "volume_per_cation_site_A3": 33.81, "by_element": {"Mg": {"coordination": 4.9, "bond_A": 2.072, "bader_charge_e": 1.77}, "Hf": {"coordination": 6.3, "bond_A": 2.122, "bader_charge_e": 2.73}, "Zr": {"coordination": 6.3, "bond_A": 2.143, "bader_charge_e": 2.69}, "O": {"coordination": 3.2, "bond_A": 2.132, "bader_charge_e": -1.36}}, "mean_anion_shifts_from_fluorite_A": {"tetragonal_along_a": 0.297, "polar_along_c": 0.088, "antipolar_along_c": -0.006}, "mean_stress_in_the_plane_GPa": 2.5}, "gap_eV": {"r²SCAN+rVV10": 4.55, "HSE06": 5.7}}}, "changes": {"from": "Hf0.5Zr0.5O2 with Mg on 3.12% of the cation sites and compensating vacancies on 1.56% of the O sites, as a (111) film at 0% biaxial strain", "the barrier to uniform reversal by the tetragonal structure, in meV per formula unit": {"r²SCAN+rVV10": -15.3, "r²SCAN": -15.4, "PBEsol": -14.2, "LDA": -13.8, "HSE06": -12.6, "methods_agree_on_the_sign": "yes"}, "the barrier to uniform reversal with the layers changing roles, in meV per formula unit": "Not compared, as the two cases' bands pass by different structures halfway.", "the barrier to uniform reversal across the cation planes, in meV per formula unit": {"r²SCAN+rVV10": 9.1, "r²SCAN": 8.1, "PBEsol": 5.9, "LDA": 8.4, "HSE06": 7.0, "methods_agree_on_the_sign": "yes"}, "the barrier on the lowest free path found, in meV per formula unit": {"r²SCAN+rVV10": -23.4, "HSE06": -21.5, "methods_agree_on_the_sign": "yes among these, but there is no value in r²SCAN, PBEsol and LDA", "note": "The two paths lead to different reversed states, by different routes, which the methods can rank differently. The two paths differ in kind, as only one has its rows in step at its top."}, "the polarisation that reverses by the tetragonal structure, in μC/cm²": {"r²SCAN+rVV10": -5.5, "r²SCAN": -6.1, "PBEsol": -5.3, "LDA": -4.8, "methods_agree_on_the_sign": "yes"}, "the polarisation that reverses across the cation planes, in μC/cm²": {"r²SCAN+rVV10": 3.6, "r²SCAN": 4.0, "PBEsol": 3.5, "LDA": 3.0, "methods_agree_on_the_sign": "yes"}}, "r²SCAN+rVV10_structure_at_the_top_by_the_tetragonal_structure": {"cell_A": [[10.484, -0.079, -0.172], [-0.208, 10.198, -0.172], [-0.208, -0.079, 10.18]], "fractional_positions": {"Mg": "0.0236 0.0198 0.0288", "Hf": "0.0095 0.0115 0.5074; 0.9935 0.2487 0.7683; 0.0081 0.5050 0.5034; 0.9969 0.7558 0.2585; 0.2556 0.2454 0.5067; 0.2551 0.7484 0.5065; 0.4932 0.2534 0.2669; 0.4940 0.2546 0.7618; 0.5021 0.5009 0.0142; 0.5058 0.5107 0.5121; 0.4944 0.7492 0.2647; 0.7385 0.0077 0.7541; 0.7551 0.2395 0.0063; 0.7577 0.2427 0.5036; 0.7406 0.7406 0.0189", "Zr": "0.9948 0.2466 0.2573; 0.0027 0.5045 0.0173; 0.0038 0.7391 0.7521; 0.2457 0.9975 0.2569; 0.2323 0.9983 0.7620; 0.2547 0.2391 0.0044; 0.2456 0.4990 0.2589; 0.2372 0.4942 0.7621; 0.2513 0.7455 0.0068; 0.5072 0.0049 0.0123; 0.5044 0.0112 0.5098; 0.4935 0.7504 0.7609; 0.7501 0.9959 0.2542; 0.7453 0.4928 0.2625; 0.7442 0.4989 0.7620; 0.7573 0.7462 0.5108", "O": "0.1557 0.1380 0.1444; 0.1051 0.1364 0.3885; 0.1497 0.1324 0.6358; 0.1045 0.1266 0.8851; 0.0887 0.3891 0.1538; 0.1598 0.3911 0.4065; 0.0793 0.3878 0.6515; 0.1528 0.3750 0.8986; 0.1500 0.6320 0.1364; 0.1032 0.6365 0.3853; 0.1481 0.6353 0.6373; 0.0997 0.6179 0.8839; 0.0955 0.8864 0.1553; 0.1623 0.8920 0.4071; 0.0835 0.8871 0.6469; 0.1397 0.8696 0.8936; 0.4042 0.1190 0.1370; 0.3561 0.1241 0.3857; 0.3989 0.1248 0.6334; 0.3547 0.1136 0.8864; 0.3407 0.3645 0.1515; 0.4058 0.3695 0.4025; 0.3351 0.3632 0.6546; 0.4042 0.3628 0.9014; 0.3994 0.6173 0.1390; 0.3550 0.6238 0.3872; 0.3973 0.6211 0.6344; 0.3491 0.6165 0.8887; 0.3457 0.8645 0.1494; 0.4083 0.8670 0.3999; 0.3358 0.8653 0.6542; 0.4087 0.8619 0.9028; 0.6541 0.1246 0.1342; 0.6050 0.1316 0.3845; 0.6476 0.1398 0.6352; 0.6012 0.1301 0.8845; 0.5883 0.3796 0.1508; 0.6551 0.3825 0.4030; 0.5818 0.3968 0.6575; 0.6565 0.3834 0.9027; 0.6463 0.6222 0.1416; 0.6033 0.6326 0.3893; 0.6503 0.6357 0.6396; 0.5972 0.6298 0.8916; 0.5952 0.8747 0.1481; 0.6629 0.8862 0.4039; 0.5854 0.8932 0.6554; 0.6770 0.8893 0.9052; 0.8988 0.1210 0.1341; 0.8579 0.1176 0.3860; 0.8977 0.1155 0.6344; 0.8523 0.1242 0.8798; 0.8411 0.3662 0.1463; 0.9037 0.3655 0.3982; 0.8296 0.3579 0.6546; 0.9017 0.3772 0.8947; 0.8960 0.6201 0.1371; 0.8537 0.6190 0.3886; 0.8994 0.6094 0.6339; 0.8537 0.6549 0.8830; 0.8466 0.8628 0.1435; 0.9102 0.8657 0.4016; 0.8399 0.8565 0.6764"}}, "notes_on_the_results": {"doubts": ["In LDA the band with the layers changing roles settled on another way than in r²SCAN+rVV10, so its top (40.5 meV per formula unit) isn't counted as this route's barrier.", "r²SCAN+rVV10 found no saddle near the free path's top, which was only relaxed across PET-MAD's path, and wasn't relaxed in other functionals.", "The free path's top lies at 1.66 eV a cell in PET-MAD and 0.70 in r²SCAN+rVV10, where an atom has moved 0.79 Å from the path. So the search is a poor guide here, and it wasn't tested that this saddle still joins the two states."]}, "run_times": ["tighter r²SCAN+rVV10 relaxations of the phases in our DFT code, 6 runs (95 atoms): 59 to 141 s each on 8 vCPUs (AMD EPYC, Intel Xeon).", "one route's r²SCAN+rVV10 relaxations and elastic bands in our DFT code, with starts and steps from PET-MAD, 5 runs (95 atoms): 1,308 to 2,777 s each on 8 vCPUs (Intel Xeon).", "a search for paths with PET-MAD, and its r²SCAN+rVV10 saddles in our DFT code, 2 runs (95 atoms): 1,767 to 2,111 s each on 16 vCPUs (AMD EPYC, Intel Xeon).", "r²SCAN+rVV10 single points in our DFT code, with a search for lower electronic states and Bader charges (95 atoms): 2,878 s on 8 vCPUs (Intel Xeon).", "the phases, bands and saddle relaxed again in r²SCAN, in our DFT code, with steps from PET-MAD (95 atoms): 2,338 s on 8 vCPUs (Intel Xeon).", "tighter r²SCAN relaxations of the phases in our DFT code (95 atoms): 707 s on 8 vCPUs (Intel Xeon).", "r²SCAN single points in our DFT code, with a search for lower electronic states (95 atoms): 1,320 s on 8 vCPUs (Intel Xeon).", "the phases, bands and saddle relaxed again in PBEsol, in our DFT code, with steps from PET-MAD (95 atoms): 1,522 s on 8 vCPUs (Intel Xeon).", "tighter PBEsol relaxations of the phases in our DFT code (95 atoms): 312 s on 8 vCPUs (Intel Xeon).", "PBEsol single points in our DFT code, with a search for lower electronic states (95 atoms): 172 s on 8 vCPUs (Intel Xeon).", "the phases, bands and saddle relaxed again in LDA, in our DFT code, with steps from PET-MAD (95 atoms): 2,429 s on 8 vCPUs (Intel Xeon).", "tighter LDA relaxations of the phases in our DFT code (95 atoms): 827 s on 8 vCPUs (Intel Xeon).", "LDA single points in our DFT code, with a search for lower electronic states (95 atoms): 213 s on 8 vCPUs (Intel Xeon).", "HSE06 single points in our DFT code, with a search for lower electronic states (95 atoms): 3,083 s on 16 vCPUs (AMD EPYC).", "r²SCAN+rVV10 single points in our DFT code, with a search for lower electronic states and Berry phases (95 atoms): 2,799 s on 8 vCPUs (Intel Xeon).", "r²SCAN single points in our DFT code, with a search for lower electronic states and Berry phases (95 atoms): 2,825 s on 8 vCPUs (Intel Xeon).", "PBEsol single points in our DFT code, with a search for lower electronic states and Berry phases (95 atoms): 482 s on 8 vCPUs (AMD EPYC).", "LDA single points in our DFT code, with a search for lower electronic states and Berry phases (95 atoms): 948 s on 8 vCPUs (Intel Xeon).", "r²SCAN+rVV10 single points in our DFT code, with a search for lower electronic states (95 atoms): 214 s on 8 vCPUs (Intel Xeon).", "HSE06 single points in our DFT code, with a search for lower electronic states (95 atoms): 81 s on one H100."]}